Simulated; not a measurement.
{"series": "Binding of L, with a charge of 0, to give Pd(II) with 1 × L, at a net charge of +2", "what_changes": "the ligand L", "about": "These values are gathered from the members' own records, and the series may have further members that aren't given here. A pair of members is compared in the methods that have both. The methods disagree on it if two put it in opposite orders, each by more than any stated margin, and it's otherwise too close to tell if one is within that margin. Signs are counted likewise. A percentage is null where the mean size is within the margin. Agreement between methods doesn't show that they're right.", "quantities": [{"quantity": "log₁₀ K of binding, with 12 outer waters", "methods_and_checks": ["Single points in def2-TZVPD and SMD water, with any CCSD(T) in a local approximation (DLPNO) and near its basis limit, on B3LYP-D4's structures and vibrations of the lowest forms that a learned potential proposed, at 25 °C. Any CCSD(T) has ωB97M-V's outer waters. All methods share their arrangements, which scatter by about 6 kJ/mol a solute, so small differences between members may be chance. Against 553 binding constants that were measured, or follow from measured constants, ωB97M-V's values with 12 outer waters were 2.5 powers of ten off on average (50% of their mean size), with a mean error of +1.8. The other methods' average misses were: PBE0-D3(BJ) 3.3, r²SCAN-D4 2.9, CCSD(T) 2.5 (on 131). Between like-charged cases that differ only in the ion or the ligand, the 2741 changes were off by 67% of their measured mean size, and 92% of the 1754 of a power of ten or more had the right sign. Within one oxidation state, the 2708 changes were off by 67% of their measured mean size, and 92% of the 1736 of a power of ten or more had the right sign. The check of ωB97M-V, whose marks were 2 powers of ten, 50% and 85%, was missed."], "members": [{"member": "1,2,4-triazole, as C₂H₃N₃", "note": "[Pd(H₂O)₄]²⁺ + C₂H₃N₃ ⇌ [Pd(C₂H₃N₃)(H₂O)₃]²⁺ + H₂O. Its record lists a doubt.", "ωB97M-V": 8.9, "PBE0-D3(BJ)": 9.6, "r²SCAN-D4": 9.7, "CCSD(T)": 10.2}, {"member": "ammonia, as NH₃", "note": "[Pd(H₂O)₄]²⁺ + NH₃ ⇌ [Pd(NH₃)(H₂O)₃]²⁺ + H₂O. Its record lists a doubt.", "ωB97M-V": 10.3, "PBE0-D3(BJ)": 11.0, "r²SCAN-D4": 10.2, "CCSD(T)": 11.1}, {"member": "benzotriazole, as C₆H₅N₃", "note": "[Pd(H₂O)₄]²⁺ + C₆H₅N₃ ⇌ [Pd(C₆H₅N₃)(H₂O)₃]²⁺ + H₂O. Its record lists a doubt.", "ωB97M-V": 7.8, "PBE0-D3(BJ)": 8.1, "r²SCAN-D4": 9.1, "CCSD(T)": 9.1}, {"member": "ethanolamine, as C₂H₇NO", "note": "[Pd(H₂O)₄]²⁺ + C₂H₇NO ⇌ [Pd(C₂H₇NO)(H₂O)₂]²⁺ + 2 H₂O. Its record lists a doubt.", "ωB97M-V": 10.8, "PBE0-D3(BJ)": 11.6, "r²SCAN-D4": 10.9, "CCSD(T)": 12.9}, {"member": "ethylenediamine, as C₂H₈N₂", "note": "[Pd(H₂O)₄]²⁺ + C₂H₈N₂ ⇌ [Pd(C₂H₈N₂)(H₂O)₂]²⁺ + 2 H₂O. Its record lists a doubt.", "ωB97M-V": 24.3, "PBE0-D3(BJ)": 25.4, "r²SCAN-D4": 23.7, "CCSD(T)": 27.2}, {"member": "hydroxylamine, as NH₂OH", "note": "[Pd(H₂O)₄]²⁺ + NH₂OH ⇌ [Pd(NH₂OH)(H₂O)₃]²⁺ + H₂O. Its record lists a doubt.", "ωB97M-V": 9.9, "PBE0-D3(BJ)": 11.3, "r²SCAN-D4": 11.8, "CCSD(T)": 10.5}, {"member": "imidazole, as C₃H₄N₂", "note": "[Pd(H₂O)₄]²⁺ + C₃H₄N₂ ⇌ [Pd(C₃H₄N₂)(H₂O)₃]²⁺ + H₂O. Its record lists a doubt.", "ωB97M-V": 11.6, "PBE0-D3(BJ)": 12.7, "r²SCAN-D4": 11.8, "CCSD(T)": 12.8}, {"member": "pyrazole, as C₃H₄N₂", "note": "[Pd(H₂O)₄]²⁺ + C₃H₄N₂ ⇌ [Pd(C₃H₄N₂)(H₂O)₃]²⁺ + H₂O. Its record lists a doubt.", "ωB97M-V": 8.9, "PBE0-D3(BJ)": 9.4, "r²SCAN-D4": 9.6, "CCSD(T)": 10.0}], "agreement": {"margin": 0.5, "all methods": {"on_each_member's_sign": {"agree": 8, "disagree": 0}, "on_each_pair's_order": {"agree": 18, "disagree": 2, "too_close_to_tell": 8}}, "PBE0-D3(BJ) against ωB97M-V": {"on_each_member's_sign": {"agree": 8, "disagree": 0}, "on_each_pair's_order": {"agree": 24, "disagree": 0, "too_close_to_tell": 4}, "mean_difference": 0.825, "mean_absolute_difference_as_percent_of_the_mean_size": 7.1, "mean_absolute_difference_in_changes_between_members_as_percent_of_their_mean_size": 8.9}, "r²SCAN-D4 against ωB97M-V": {"on_each_member's_sign": {"agree": 8, "disagree": 0}, "on_each_pair's_order": {"agree": 21, "disagree": 1, "too_close_to_tell": 6}, "mean_difference": 0.537, "mean_absolute_difference_as_percent_of_the_mean_size": 6.2, "mean_absolute_difference_in_changes_between_members_as_percent_of_their_mean_size": 20.1}, "CCSD(T) against ωB97M-V": {"on_each_member's_sign": {"agree": 8, "disagree": 0}, "on_each_pair's_order": {"agree": 22, "disagree": 0, "too_close_to_tell": 6}, "mean_difference": 1.41, "mean_absolute_difference_as_percent_of_the_mean_size": 12.2, "mean_absolute_difference_in_changes_between_members_as_percent_of_their_mean_size": 17.2}}}, {"quantity": "log₁₀ K of binding, with no outer waters", "methods_and_checks": ["Single points in def2-TZVPD and SMD water, with any CCSD(T) in a local approximation (DLPNO) and near its basis limit, on B3LYP-D4's structures and vibrations of the lowest forms that a learned potential proposed, at 25 °C. Each species' form was chosen by ωB97M-V, allowing for outer waters, and so needn't be its lowest without them, or in another method. Against 553 binding constants that were measured, or follow from measured constants, ωB97M-V's values with no outer waters were 9.3 powers of ten off on average (185% of their mean size), with a mean error of +9.3. The other methods' average misses were: PBE0-D3(BJ) 10.0, r²SCAN-D4 10.1, LC-ωPBE-D3(BJ) 10.4, CCSD(T) 9.1 (on 188). Between like-charged cases that differ only in the ion or the ligand, the 2741 changes were off by 121% of their measured mean size, and 93% of the 1754 of a power of ten or more had the right sign. Within one oxidation state, the 2708 changes were off by 120% of their measured mean size, and 93% of the 1736 of a power of ten or more had the right sign. The check of ωB97M-V, whose marks were 2 powers of ten, 50% and 85%, was missed."], "members": [{"member": "1,2,4-triazole, as C₂H₃N₃", "note": "[Pd(H₂O)₄]²⁺ + C₂H₃N₃ ⇌ [Pd(C₂H₃N₃)(H₂O)₃]²⁺ + H₂O. Its record lists a doubt.", "ωB97M-V": 9.9, "PBE0-D3(BJ)": 11.3, "r²SCAN-D4": 11.1, "LC-ωPBE-D3(BJ)": 11.5, "CCSD(T)": 11.2}, {"member": "ammonia, as NH₃", "note": "[Pd(H₂O)₄]²⁺ + NH₃ ⇌ [Pd(NH₃)(H₂O)₃]²⁺ + H₂O. Its record lists a doubt.", "ωB97M-V": 14.9, "PBE0-D3(BJ)": 16.2, "r²SCAN-D4": 15.7, "LC-ωPBE-D3(BJ)": 15.9, "CCSD(T)": 15.7}, {"member": "benzotriazole, as C₆H₅N₃", "note": "[Pd(H₂O)₄]²⁺ + C₆H₅N₃ ⇌ [Pd(C₆H₅N₃)(H₂O)₃]²⁺ + H₂O. Its record lists a doubt.", "ωB97M-V": 8.2, "PBE0-D3(BJ)": 9.9, "r²SCAN-D4": 9.7, "LC-ωPBE-D3(BJ)": 10.1, "CCSD(T)": 9.5}, {"member": "ethanolamine, as C₂H₇NO", "note": "[Pd(H₂O)₄]²⁺ + C₂H₇NO ⇌ [Pd(C₂H₇NO)(H₂O)₂]²⁺ + 2 H₂O. Its record lists a doubt.", "ωB97M-V": 17.1, "PBE0-D3(BJ)": 18.3, "r²SCAN-D4": 18.1, "LC-ωPBE-D3(BJ)": 18.6, "CCSD(T)": 19.2}, {"member": "ethylenediamine, as C₂H₈N₂", "note": "[Pd(H₂O)₄]²⁺ + C₂H₈N₂ ⇌ [Pd(C₂H₈N₂)(H₂O)₂]²⁺ + 2 H₂O. Its record lists a doubt.", "ωB97M-V": 31.7, "PBE0-D3(BJ)": 34.1, "r²SCAN-D4": 33.4, "LC-ωPBE-D3(BJ)": 34.2, "CCSD(T)": 34.7}, {"member": "hydroxylamine, as NH₂OH", "note": "[Pd(H₂O)₄]²⁺ + NH₂OH ⇌ [Pd(NH₂OH)(H₂O)₃]²⁺ + H₂O. Its record lists a doubt.", "ωB97M-V": 11.5, "PBE0-D3(BJ)": 13.5, "r²SCAN-D4": 14.2, "LC-ωPBE-D3(BJ)": 12.4, "CCSD(T)": 12.2}, {"member": "imidazole, as C₃H₄N₂", "note": "[Pd(H₂O)₄]²⁺ + C₃H₄N₂ ⇌ [Pd(C₃H₄N₂)(H₂O)₃]²⁺ + H₂O. Its record lists a doubt.", "ωB97M-V": 12.9, "PBE0-D3(BJ)": 14.2, "r²SCAN-D4": 13.9, "LC-ωPBE-D3(BJ)": 14.7, "CCSD(T)": 14.1}, {"member": "pyrazole, as C₃H₄N₂", "note": "[Pd(H₂O)₄]²⁺ + C₃H₄N₂ ⇌ [Pd(C₃H₄N₂)(H₂O)₃]²⁺ + H₂O. Its record lists a doubt.", "ωB97M-V": 10.2, "PBE0-D3(BJ)": 11.5, "r²SCAN-D4": 11.1, "LC-ωPBE-D3(BJ)": 11.7, "CCSD(T)": 11.3}], "agreement": {"margin": 0.5, "all methods": {"on_each_member's_sign": {"agree": 8, "disagree": 0}, "on_each_pair's_order": {"agree": 26, "disagree": 0, "too_close_to_tell": 2}}, "PBE0-D3(BJ) against ωB97M-V": {"on_each_member's_sign": {"agree": 8, "disagree": 0}, "on_each_pair's_order": {"agree": 27, "disagree": 0, "too_close_to_tell": 1}, "mean_difference": 1.58, "mean_absolute_difference_as_percent_of_the_mean_size": 10.8, "mean_absolute_difference_in_changes_between_members_as_percent_of_their_mean_size": 6.1}, "r²SCAN-D4 against ωB97M-V": {"on_each_member's_sign": {"agree": 8, "disagree": 0}, "on_each_pair's_order": {"agree": 26, "disagree": 0, "too_close_to_tell": 2}, "mean_difference": 1.35, "mean_absolute_difference_as_percent_of_the_mean_size": 9.3, "mean_absolute_difference_in_changes_between_members_as_percent_of_their_mean_size": 8.8}, "LC-ωPBE-D3(BJ) against ωB97M-V": {"on_each_member's_sign": {"agree": 8, "disagree": 0}, "on_each_pair's_order": {"agree": 27, "disagree": 0, "too_close_to_tell": 1}, "mean_difference": 1.59, "mean_absolute_difference_as_percent_of_the_mean_size": 10.9, "mean_absolute_difference_in_changes_between_members_as_percent_of_their_mean_size": 7.7}, "CCSD(T) against ωB97M-V": {"on_each_member's_sign": {"agree": 8, "disagree": 0}, "on_each_pair's_order": {"agree": 27, "disagree": 0, "too_close_to_tell": 1}, "mean_difference": 1.44, "mean_absolute_difference_as_percent_of_the_mean_size": 9.9, "mean_absolute_difference_in_changes_between_members_as_percent_of_their_mean_size": 10.8}}}, {"quantity": "the product's shortest bond from the centre to that ligand, in Å", "methods_and_checks": ["B3LYP-D4 in C-PCM water, with no outer waters. Each species' form was chosen by ωB97M-V, allowing for outer waters, and so needn't be its lowest without them, or in another method."], "members": [{"member": "1,2,4-triazole, as C₂H₃N₃", "note": "In [Pd(C₂H₃N₃)(H₂O)₃]²⁺.", "B3LYP-D4": 1.982}, {"member": "ammonia, as NH₃", "note": "In [Pd(NH₃)(H₂O)₃]²⁺.", "B3LYP-D4": 2.011}, {"member": "benzotriazole, as C₆H₅N₃", "note": "In [Pd(C₆H₅N₃)(H₂O)₃]²⁺.", "B3LYP-D4": 1.978}, {"member": "ethanolamine, as C₂H₇NO", "note": "In [Pd(C₂H₇NO)(H₂O)₂]²⁺.", "B3LYP-D4": 2.014}, {"member": "ethylenediamine, as C₂H₈N₂", "note": "In [Pd(C₂H₈N₂)(H₂O)₂]²⁺.", "B3LYP-D4": 2.024}, {"member": "hydroxylamine, as NH₂OH", "note": "In [Pd(NH₂OH)(H₂O)₃]²⁺.", "B3LYP-D4": 2.006}, {"member": "imidazole, as C₃H₄N₂", "note": "In [Pd(C₃H₄N₂)(H₂O)₃]²⁺.", "B3LYP-D4": 1.974}, {"member": "pyrazole, as C₃H₄N₂", "note": "In [Pd(C₃H₄N₂)(H₂O)₃]²⁺.", "B3LYP-D4": 1.984}]}]}